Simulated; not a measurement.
{"material": "amorphous C₅₁H₄₉ at 1.626 g/cm³", "nominal_atomic_percent": {"C": 51.0, "H": 49.0}, "how_its_cells_were_made": "Learned potentials (NEPs) cooled 6 melts of about 151 atoms (starting temperature 4000 K) at 8.8 to 35 K/ps, at the stated density. Of several coolings of each, the amorphous one of lowest energy was annealed by the learned potential PET-MAD. The amorphous ones were 6 from NEP89. VASP, in r²SCAN+rVV10 without spin, then relaxed each glass's atoms at 0 K. Springs hindered gas molecules from forming while it was hot. The density is an input. So fast a quench leaves far more dangling bonds than a real film has, and the composition may really crystallise or unmix.", "remarks": ["Some of these results are doubtful; see the notes after them."], "cell": "Number 6 of 6. One cell's values scatter about the glass's.", "atoms_in_the_cell": {"C": 77, "H": 74}, "structure": {"method": "A learned potential's quench, last relaxed in r²SCAN+rVV10 by our DFT code.", "cubic_cell_side_angstrom": 10.068, "positions_angstrom": {"C": [[4.35, 4.73, 9.67], [0.15, 7.87, 0.55], [9.83, 1.72, 1.95], [6.78, 4.66, 7.32], [7.83, 7.5, 0.76], [7.28, 2.26, 3.55], [7.42, 0.94, 3.69], [9.01, 3.96, 1.34], [5.07, 8.81, 8.72], [3.19, 6.12, 5.87], [3.14, 0.71, 5.42], [5.45, 9.88, 0.92], [4.79, 6.05, 7.71], [0.01, 4.46, 7.03], [2.46, 1.76, 4.56], [6.02, 3.75, 6.53], [1.8, 4.07, 8.66], [0.98, 9.63, 2.04], [5.99, 4.39, 3.36], [2.08, 5.86, 6.89], [9.04, 5.75, 4.53], [6.79, 9.18, 7.04], [5.44, 8.22, 4.05], [7.44, 7.26, 3.19], [0.39, 5.78, 5.03], [2.58, 6.9, 4.76], [3.63, 9.65, 4.58], [2.98, 9.4, 3.41], [6.05, 2.91, 3.02], [1.71, 1.4, 3.5], [9.89, 0.35, 1.75], [6.96, 2.61, 9.67], [8.94, 8.38, 0.8], [4.32, 6.8, 6.58], [3.73, 8.39, 9.18], [8.5, 0.16, 4.23], [4.73, 8.08, 6.35], [6.56, 7.42, 4.25], [1.45, 6.2, 4.13], [3.88, 5.29, 8.47], [7.69, 6.69, 9.67], [5.47, 5.5, 0.24], [5.87, 9.48, 9.7], [7.66, 9.83, 8.01], [6.38, 2.48, 6.23], [2.57, 5.06, 8.04], [7.16, 9.85, 9.39], [8.89, 2.48, 1.27], [5.56, 8.7, 7.39], [1.19, 8.46, 1.24], [1.5, 5.8, 2.85], [2.71, 5.85, 2.0], [2.39, 3.3, 9.68], [6.97, 7.45, 1.88], [3.77, 1.73, 7.63], [0.99, 9.34, 7.75], [8.84, 6.82, 3.45], [7.97, 1.87, 0.4], [0.78, 5.39, 6.28], [2.64, 3.18, 4.93], [6.55, 6.0, 9.36], [4.61, 8.7, 5.02], [1.76, 2.0, 10.03], [0.79, 2.37, 2.82], [7.97, 0.48, 0.32], [9.46, 0.44, 5.13], [5.4, 1.55, 5.76], [8.91, 6.77, 8.79], [9.68, 1.71, 5.86], [4.19, 1.35, 6.27], [6.18, 5.67, 7.99], [3.61, 3.7, 0.16], [4.19, 0.53, 1.13], [0.48, 3.81, 8.13], [8.87, 9.78, 1.05], [0.14, 6.73, 9.64], [1.87, 0.07, 2.98]], "H": [[1.35, 3.12, 2.25], [8.92, 5.95, 8.08], [2.77, 2.14, 7.63], [0.69, 2.02, 9.97], [8.91, 7.69, 8.2], [0.37, 8.67, 7.16], [1.95, 3.83, 4.41], [5.16, 2.39, 3.41], [0.85, 9.15, 8.81], [4.99, 4.03, 6.34], [8.97, 4.31, 2.37], [9.47, 7.68, 3.73], [4.18, 1.05, 2.08], [2.55, 3.36, 6.0], [5.94, 2.38, 10.01], [4.95, 6.33, 0.73], [3.56, 5.17, 5.48], [9.36, 1.65, 6.9], [8.27, 4.51, 0.77], [1.84, 6.86, 7.28], [3.25, 8.53, 2.83], [6.78, 4.93, 2.85], [0.67, 1.97, 5.9], [9.13, 4.19, 6.62], [8.5, 9.21, 3.87], [9.27, 6.48, 2.51], [2.08, 1.22, 9.34], [0.67, 5.25, 2.44], [2.22, 7.85, 5.17], [3.73, 0.81, 8.22], [8.75, 4.76, 4.14], [3.19, 7.79, 8.47], [6.59, 0.32, 3.36], [2.17, 8.02, 1.21], [0.23, 5.76, 0.07], [3.29, 10.0, 1.06], [5.34, 8.66, 3.07], [7.13, 9.13, 6.01], [6.97, 2.33, 8.62], [5.64, 0.99, 4.86], [2.46, 5.92, 0.94], [2.35, 0.32, 6.08], [3.1, 9.25, 9.43], [4.09, 1.29, 0.34], [3.34, 7.12, 4.03], [3.65, 3.48, 4.65], [3.4, 6.66, 2.26], [2.03, 9.17, 7.49], [1.01, 6.81, 9.0], [6.0, 2.78, 1.93], [0.73, 0.3, 7.53], [0.08, 9.7, 5.35], [7.8, 0.83, 7.73], [6.26, 0.07, 1.59], [6.11, 4.56, 4.42], [3.27, 4.92, 2.12], [3.97, 3.2, 1.06], [10.0, 4.24, 0.95], [7.42, 2.18, 6.31], [8.38, 5.92, 5.38], [8.7, 9.48, 7.97], [7.73, 4.31, 7.7], [5.94, 4.95, 1.05], [5.04, 4.85, 3.06], [3.84, 7.84, 0.05], [4.45, 2.42, 8.12], [9.16, 2.54, 5.4], [2.05, 1.67, 0.95], [5.92, 7.31, 1.72], [6.8, 7.07, 5.24], [9.93, 3.06, 8.59], [8.08, 2.92, 3.84], [0.27, 2.96, 3.59], [7.08, 3.68, 9.72]]}}, "density": {"method": "It's an input.", "g_per_cm3": 1.63}, "pressure": {"method": "The static pressure at that density, in r²SCAN+rVV10 by our DFT code.", "known_error": "It was within 1.5 GPa of VASP's in 19 films. It depends on the quench, and isn't a prediction of a deposited film's stress.", "gpa": 7.0}, "thermal_conductivity": {"method": "Calculated by the harmonic theory of Allen and Feldman, in r²SCAN+rVV10 without spin, by our plane-wave PAW DFT code. That relaxed the cell's atoms again at its volume, to 0.003 eV/Å, and found its force constants by perturbation theory, at 500 eV and the k-point (¼, ¼, ¼). They were interpolated to 4×4×4 wavevectors. The long-ranged forces of the Born charges are left out in this cell, where the filled and empty levels at that k-point, which may be a defect's, lie within 0.5 eV, and the levels there are smeared by 0.05 eV. A mode's diffusivity sums its couplings to the others by the heat flux, and we gave that sum's delta function a Gaussian's standard deviation of 2.4 meV, which is four spacings of the lower half of the modes. The modes have Bose–Einstein statistics, and the structure is frozen at every temperature. Anharmonicity, the long free paths of sound waves, any electrons' heat and a film's interfaces are left out.", "known_error": "It failed its check, and can read far too low. For 17 films of silicon nitride, silicon and carbon at room temperature, it gave a median 0.7 of the measured value, and 0.4 to 1.0 for eight in ten. It told them apart no better than one constant does. Hydrogenated silicon came out at a third of the measured value, and a bulk diamond-like carbon at under a tenth. Three carbon films read 0.8 to 1.5 at room temperature, and 0.4 to 0.9 at 100 K.", "at_300_k_w_per_m_k": 0.843, "along_x_y_and_z_at_300_k_w_per_m_k": [0.974, 0.672, 0.881], "by_temperature_w_per_m_k": {"100 K": 0.385, "150 K": 0.547, "200 K": 0.671, "250 K": 0.766, "300 K": 0.843, "400 K": 0.956, "500 K": 1.03, "600 K": 1.09}}, "notes_on_the_results": {"remarks": ["The cells together hold free molecules, which a real film might lose: 1 CH4."]}, "run_times": ["r²SCAN+rVV10 relaxation, perturbation theory and Allen–Feldman sums in our DFT code (151 atoms): 796 s on 16 vCPUs (AMD EPYC)."]}